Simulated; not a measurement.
{"formula": "Sc2TaRh5B2", "space_group": "P4/mbm", "property": "Bader charges", "method": {"name": "r²SCAN, with Bader's analysis of the density", "program": "our DFT code", "known_error": "In our tests on over 100 crystals, our DFT code's and VASP's mean charges of an element differed by 0.01 e in the median, and by about 0.3 e at most, in perchlorates, where our DFT code's match a calculation with all the electrons."}, "notes": ["Sites are numbered by element in the order of the structure's list, and are given only where an element's atoms differ by 0.05 e or more.", "A Bader charge is not an oxidation state: in a salt it's usually smaller, and in an alloy it also counts how the atoms share the space.", "Our own script averages the atoms' charges, and gives any maximum of the density on a bond between two like atoms of a non-metal or metalloid to those atoms.", "Electrons between the atoms, as in an electride, count as an atom's unless the density has a maximum there.", "The values leave out spin–orbit coupling."], "structure": {"cell": {"a": 9.238, "c": 3.212}, "sites": [["Sc", "4g", 0.1741, 0.6741, 0], ["Ta", "2a", 0, 0, 0], ["Rh", "2c", 0, 0.5, 0.5], ["Rh", "8j", 0.0716, 0.2181, 0.5], ["B", "4g", 0.3799, 0.8799, 0]], "relaxed_in": "r²SCAN", "starting_structure": "a calculated one from the Alexandria database"}, "values": {"mean_charges_e": {"Sc": 1.68, "Ta": 1.37, "Rh": -0.87, "B": -0.2}, "charges_of_unlike_sites_e": {"Rh1": -0.61, "Rh2": -0.93}, "mean_basin_volumes_Å3": {"Sc": 9.8, "Ta": 13.4, "Rh": 17.5, "B": 8.1}}, "ground_state": {"method": "r²SCAN", "program": "our DFT code", "energy_above_hull_meV_per_atom": 21, "magnetic_order": "none"}, "run_times": {"this_property": ["Our DFT code, r²SCAN single point with Bader charges (20 atoms, 324 k-points): 17 s on 16 vCPUs (AMD EPYC)."]}}